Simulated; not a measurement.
{"formula": "Sr4GaRuO8", "space_group": "Cmmm", "property": "band gap", "method": {"name": "HSE06, without phonons or spin–orbit coupling", "program": "dft", "known_error": "In our one test on a magnet of a 4d or 5d metal HSE06's gap was about 2 eV wider than the measured one, and in 44 magnetic insulators of 3d metals it missed by 0.7 eV on average."}, "notes": ["Whether the gap is direct is judged in the zone of the magnetic cell, which is twice as large as the crystal's primitive cell and folds its bands.", "Excitations within a partly filled d shell can absorb light far below this gap.", "The remaining notes are on the crystal's structure and ground state.", "r²SCAN can choose the wrong magnetic order, or give one to a crystal that really has none."], "caution": "The crystal's structure or ground state is in some doubt; see the notes after the results.", "values": {"band_gap_eV": 2.68, "gap_type": "indirect", "least_direct_gap_eV": 2.82}, "structure": {"cell": {"a": 5.528, "b": 12.47, "c": 5.527}, "sites": [["Sr", "4i", 0, 0.3541, 0], ["Sr", "4j", 0, 0.1432, 0.5], ["Ga", "2a", 0, 0, 0], ["Ru", "2c", 0.5, 0, 0.5], ["O", "4i", 0, 0.1575, 0], ["O", "4j", 0, 0.3404, 0.5], ["O", "8o", 0.2532, 0, 0.254]], "relaxed_in": "r²SCAN", "starting_structure": "a guess, made by putting other elements into another crystal's structure, and relaxing or resizing it with learned potentials"}, "ground_state": {"method": "r²SCAN", "program": "dft", "energy_above_hull_meV_per_atom": 0, "band_gap_eV": 1.47, "magnetic_order": "antiferromagnetic"}, "notes_on_the_results": {"notes": ["The remaining notes are on the crystal's structure and ground state.", "The ground state leaves out spin–orbit coupling, which is strong on Ru, and can change or remove the moments, and with them the order and any gap."]}, "run_times": {"this_property": ["HSE06 single point with band energies (28 atoms, 18 k-points, bands at 5 k-points, spin-polarised): 82 s on 16 vCPUs (AMD EPYC)."]}}